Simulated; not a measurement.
{"formula": "Ca4RhPt", "space_group": "C2/c", "property": "optical response and colour of a metal", "method": {"name": "r²SCAN", "program": "dft", "known_error": "In our tests on 21 metals, its reflectance near 633 nm missed the measured one by 4 percentage points in the median, but by 19 to 28 in copper, TiN and AuAl₂, and in an earlier test by 38 in VN."}, "notes": ["The spectrum is that of independent particles, without local fields or spin–orbit coupling. The free electrons' damping isn't calculated, but taken as 0.1 eV. The transitions between bands are smeared by 0.1 eV, and their lifetimes, which would smooth peaks and dips, are left out.", "A reflectance is a flat surface's at normal incidence, and the colour is that of its mirror reflection in daylight. They and ε are means over polarisations. The film is free-standing and has that mean ε, and the sunlight is AM1.5G. The sphere is far smaller than the wavelength, and a value for a range is a mean over photon energy.", "The lowest plasmon is taken as the first energy at which ε₁ rises through zero with an ε₂ under 2, or under 5 if that zero is sharp. The strongest peak of energy loss can lie far higher. Over 8 eV ε₁ often grazes zero, so the plasmon can be many eV wide, and another zero could have counted. Its energy hasn't been tested against measurement."], "values": {"unscreened_plasma_energy_of_free_electrons_eV": 2.74, "least_unscreened_plasma_energy_over_polarisations_eV": 2.24, "polarisation_of_plasmon_and_onset": "in the direction in which the crystal conducts best", "lowest_plasmon_eV": 9.78, "interband_onset_eV": null, "reflectance_percent": {"450 nm": 42, "550 nm": 50, "633 nm": 54, "650 nm": 55}, "permittivity_at_633_nm": {"ε1": -4.3, "ε2": 12}, "interband_ε2": {"0.5 eV": 47, "0.75 eV": 33, "1 eV": 30, "1.25 eV": 25, "1.5 eV": 18, "2 eV": 12, "3 eV": 6.8, "5 eV": 4.6}, "plasmonic_quality_−ε1/ε2_at_633_nm": 0.36, "colour_CIELAB": {"L*": 77, "a*": 0, "b*": 9, "C*": 9}, "sunlight_absorbed_by_an_opaque_piece_percent": 45, "daylight_through_a_10_nm_film_percent": 40, "width_of_hyperbolic_range_eV": 0.0, "absorption_of_a_small_sphere_in_water_um2_per_um3": {"400 to 700 nm": 30, "700 to 1350 nm": 6.9}, "mean_interband_ε2_from_800_to_2500_nm": 29}, "structure": {"cell": {"a": 9.143, "b": 13.32, "c": 6.402, "beta": 124.13}, "sites": [["Ca", "8f", 0.1274, 0.1774, 0.0943], ["Ca", "8f", 0.1994, 0.4429, 0.2637], ["Rh", "4e", 0, 0.0033, 0.25], ["Pt", "4e", 0, 0.6366, 0.25]], "relaxed_in": "r²SCAN", "starting_structure": "a calculated one from the Alexandria database"}, "ground_state": {"method": "r²SCAN", "program": "dft", "energy_above_hull_meV_per_atom": 0, "magnetic_order": "none"}, "notes_on_the_results": {"notes": ["The free electrons' plasma energy is 2.74 eV (3.3 at 6° from c, 2.5 along b and 2.2 nearly perpendicular to the bc plane). The plasmon is given for light polarised in the direction in which the crystal conducts best. With the transitions between bands, the lowest plasmon lies at 9.78 eV, where that polarisation's ε₁ rises through zero and ε₂, with the free electrons' part, is 0.88.", "For light polarised in the direction in which the crystal conducts best, the ε₂ of the transitions between bands is already over 1 at 0.3 eV, the lowest energy that is looked at, so no onset is given. A clear window, in which it stays under 1 just above the plasmon, is looked for only where the plasmon lies under 5 eV.", "At 633 nm, depending on the polarisation, the reflectance runs from 50 to 57%, a contrast of 7 points.", "The absorption of a small sphere of it in water has no strong, clear peak between 0.5 and 5 eV, but rises to 89 μm² per μm³ by 5 eV. The sphere's plasmon needs ε₁ near −3.5 and a small ε₂.", "From 2.93 eV to 3.55 eV, ε₁ is negative for one polarisation and positive for another, and that is the widest of several such stretches. But to count as hyperbolic it has to be larger in size than ε₂ in both, and no such range is 0.05 eV wide. Within that stretch it comes nearest at 3.44 eV, where ε is −2.1 + 5.7i at 4° from c and 0.56 + 7.1i nearly perpendicular to the bc plane."]}, "run_times": {"this_property": ["r²SCAN single point with independent-particle optics (12 atoms, 225 k-points, 225 bands, k·p interpolation between the k-points): 82 s on 16 vCPUs (AMD EPYC)."]}}